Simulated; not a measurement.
{"formula": "Sn3(AsO4)F3", "space_group": "R3", "property": "elastic stiffness", "method": {"name": "r²SCAN, from the stresses under strains of about 1% with the atoms relaxed, at 0 K", "program": "dft", "known_error": "In our tests of r²SCAN on semiconductors and insulators without moments, the bulk modulus was typically 6% from the measured one (167 crystals), and the shear modulus 4%, mostly too high (57)."}, "notes": ["The constants are the independent ones, in Voigt's notation, with x along a and y in the plane of a and b.", "The first three moduli are a polycrystal's, as Hill's means of Reuss's and Voigt's bounds, and they give the sound speeds and the Debye temperature. The hydrostatic bulk modulus is a single crystal's, in the limit of zero pressure. The minimum conductivity is Cahill's estimate of what vibrations alone would carry in the same solid fully disordered, at high temperature, and isn't the crystal's.", "An elastically stable crystal can still have unstable vibrations.", "The values leave out spin–orbit coupling.", "The remaining notes are on the crystal's structure and ground state.", "The gap in r²SCAN is typically 20 to 30% too narrow, by our tests."], "values": {"bulk_modulus_GPa": 15.2, "shear_modulus_GPa": 11.7, "young_modulus_GPa": 28.0, "poisson_ratio": 0.19, "elastically_stable": true, "elastic_constants_GPa": {"C11": 27.6, "C12": 6.5, "C13": 5.8, "C33": 49.3, "C44": 12.3, "C14": 3.3, "C15": 2.7}, "density_g_per_cm3": 4.53, "hydrostatic_bulk_modulus_GPa": 14.7, "bulk_modulus_bounds_GPa": [14.7, 15.6], "shear_modulus_bounds_GPa": [10.7, 12.8], "universal_anisotropy_index": 1.1, "bulk_over_shear_modulus": 1.29, "young_moduli_along_x_y_z_GPa": [23.3, 23.3, 47.3], "linear_compressibilities_along_x_y_z_per_TPa": [27.0, 27.0, 13.9], "longitudinal_sound_speed_km_per_s": 2.61, "transverse_sound_speed_km_per_s": 1.61, "mean_sound_speed_km_per_s": 1.78, "debye_temperature_K": 200, "minimum_lattice_thermal_conductivity_W_per_m_K": 0.47}, "structure": {"cell": {"a": 12.159, "c": 4.744}, "sites": [["Sn", "9b", 0.0938, 0.5454, 0], ["As", "3a", 0, 0, 0.8371], ["O", "3a", 0, 0, 0.4778], ["O", "9b", 0.0544, 0.1515, 0.9385], ["F", "9b", 0.1295, 0.3977, 0.0729]], "relaxed_in": "r²SCAN", "starting_structure": "a calculated one from the Alexandria database"}, "ground_state": {"method": "r²SCAN", "program": "dft", "energy_above_hull_meV_per_atom": 163, "magnetic_order": "none"}, "run_times": {"this_property": ["r²SCAN relaxation in a fixed cell for the elastic constants, 5 runs (11 atoms, 112 k-points): from 12 s (3 steps) to 37 s (7 steps) on 16 vCPUs, summing to 1.8 min."]}}